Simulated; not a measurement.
{"formula": "Zr8Co2Zn", "space_group": "C2/m", "property": "electric field gradients and quadrupole couplings", "method": {"name": "r²SCAN", "program": "dft", "known_error": "In our tests on 74 crystals, 83 quadrupole couplings of various elements lay typically 10% from the measured ones, and within 25% four times in five, though small ones can be far off."}, "notes": ["The gradients are for atoms at rest. Vzz is the tensor's principal value of largest size. A coupling is the size of eQVzz/h, for the isotope's tabulated quadrupole moment Q (Stone, IAEA, INDC(NDS)-0833, 2021). A site's number counts its element's sites in the structure's order.", "The remaining notes are on the crystal's structure and ground state.", "r²SCAN puts the magnetic metals Cr, Fe and Co too low in energy beside many of their compounds, so one that has been made can seem unstable, most of all where that element is among its competing phases."], "caution": "Some of these results are doubtful; see the notes after them.", "values": {"sites": {"Zr1": {"Vzz_1e21_V_per_m2": -3.32, "asymmetry": 0.34, "isotope": "91Zr", "quadrupole_coupling_size_MHz": 14.1, "highest_NQR_line_MHz": 4.15}, "Zr2": {"Vzz_1e21_V_per_m2": 4.24, "asymmetry": 0.72, "isotope": "91Zr", "quadrupole_coupling_size_MHz": 18.1, "highest_NQR_line_MHz": 5.01}, "Zr3": {"Vzz_1e21_V_per_m2": -3.73, "asymmetry": 0.57, "isotope": "91Zr", "quadrupole_coupling_size_MHz": 15.9, "highest_NQR_line_MHz": 4.51}, "Zr4": {"Vzz_1e21_V_per_m2": -3.74, "asymmetry": 0.04, "isotope": "91Zr", "quadrupole_coupling_size_MHz": 15.9, "highest_NQR_line_MHz": 4.78}, "Co": {"Vzz_1e21_V_per_m2": 3.22, "asymmetry": 0.61, "Vzz_axis": "at 13° to its shortest bond (to Zr)", "isotope": "59Co", "quadrupole_coupling_size_MHz": 32.7, "highest_NQR_line_MHz": 6.74}, "Zn": {"Vzz_1e21_V_per_m2": -1.4, "asymmetry": 0.25, "isotope": "67Zn", "quadrupole_coupling_size_MHz": 4.13, "highest_NQR_line_MHz": 1.22}}}, "structure": {"cell": {"a": 15.7, "b": 4.643, "c": 6.157, "beta": 99.89}, "sites": [["Zr", "4i", 0.0907, 0, 0.4458], ["Zr", "4i", 0.1734, 0, 0.9633], ["Zr", "4i", 0.3075, 0, 0.6702], ["Zr", "4i", 0.4605, 0, 0.2512], ["Co", "4i", 0.2928, 0, 0.2687], ["Zn", "2a", 0, 0, 0]], "relaxed_in": "r²SCAN", "starting_structure": "a calculated one from the Alexandria database"}, "ground_state": {"method": "r²SCAN", "program": "dft", "energy_above_hull_meV_per_atom": 78, "magnetic_order": "none"}, "notes_on_the_results": {"notes": ["By Löwdin's projections, Co's d orbitals hold 7.88 electrons, and dxy + dx²−y² − (dxz + dyz)/2 − dz² is −0.02, with z along the axis of Vzz. These counts move charge from anions to cations, so they compare only between sites with like neighbours, and to about 0.03 electron. A positive imbalance makes Vzz more positive, but uneven p orbitals, which aren't counted, often outweigh it.", "At Zr1, Zr2, Zr3, Zr4 and Zn, a coarser mesh of k-points may change the gradient by up to a quarter, or by 0.04 × 10²¹ V/m² where it is small."]}, "run_times": {"this_property": ["r²SCAN single point with electric field gradients, 2 runs (11 atoms): 22 s (392 k-points) and 37 s (864 k-points) on 16 vCPUs (Intel Xeon).", "r²SCAN single point (11 atoms, 392 k-points): 22 s on 16 vCPUs (AMD EPYC).", "Together these used 22 vCPU-minutes."]}}